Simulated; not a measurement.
{"material": "amorphous Si₇₁P₁₅Mg₁₄ oxide", "nominal_atomic_percent": {"Mg": 4.77, "O": 65.93, "P": 5.11, "Si": 24.19}, "how_its_cells_were_made": "The learned potential PET-MAD-S 1.6 cooled 6 melts of about 100 atoms (starting temperature 4200 to 4300 K) at 92 to 95 K/ps, with its pressure corrected to DFT's, to 45% of their starting temperature, and then to 300 K in a few ps. VASP, in r²SCAN+rVV10 without spin, then relaxed each glass's atoms and volume at 0 K. Springs kept the hot anions from pairing. So fast a quench leaves more disorder than a real glass has, and the composition may really crystallise or unmix.", "cell": "Number 2 of 6. One cell's values scatter about the glass's.", "atoms_in_the_cell": {"Mg": 5, "O": 65, "P": 4, "Si": 25}, "structure": {"method": "A learned potential's quench, last relaxed in r²SCAN+rVV10 by our DFT code.", "cubic_cell_side_angstrom": 10.942, "positions_angstrom": {"Mg": [[6.32, 2.27, 7.57], [0.08, 10.56, 9.22], [1.95, 0.57, 0.09], [6.72, 4.84, 5.88], [4.85, 2.09, 10.92]], "O": [[7.69, 8.39, 9.44], [0.55, 10.22, 6.95], [3.14, 6.34, 5.11], [9.73, 8.11, 1.04], [2.59, 8.05, 3.34], [3.46, 3.24, 0.53], [3.59, 1.99, 4.4], [0.53, 10.12, 0.23], [4.7, 6.61, 3.15], [8.4, 9.75, 3.07], [10.04, 4.05, 8.64], [7.37, 0.12, 9.73], [10.5, 0.34, 3.0], [9.16, 0.44, 5.91], [7.83, 3.83, 1.78], [1.16, 7.49, 0.38], [5.17, 0.77, 7.61], [3.46, 8.74, 0.33], [3.98, 0.36, 0.12], [7.27, 4.76, 10.23], [10.06, 5.45, 1.52], [7.73, 6.46, 1.27], [9.13, 9.28, 7.5], [10.85, 4.65, 3.82], [1.76, 1.1, 2.03], [8.2, 4.88, 4.64], [0.97, 1.87, 4.28], [9.25, 6.6, 8.29], [3.68, 4.27, 2.97], [4.95, 5.36, 9.51], [9.72, 2.9, 5.47], [9.18, 7.24, 3.38], [10.53, 1.31, 8.69], [10.26, 5.32, 6.26], [8.38, 2.21, 7.71], [1.38, 4.34, 1.35], [5.88, 9.19, 6.88], [0.87, 6.0, 8.19], [5.78, 2.74, 3.17], [4.64, 8.38, 4.81], [2.15, 1.32, 6.56], [6.67, 1.7, 0.9], [5.14, 9.63, 9.22], [6.64, 4.35, 7.79], [8.11, 1.48, 3.08], [7.05, 2.33, 5.69], [10.65, 2.67, 2.24], [8.85, 0.25, 0.91], [7.35, 8.38, 4.95], [5.6, 4.94, 1.33], [9.96, 9.05, 5.07], [2.2, 3.82, 5.59], [2.88, 7.02, 9.43], [8.71, 2.39, 10.26], [5.93, 6.54, 6.2], [1.98, 0.01, 9.0], [10.38, 8.62, 9.55], [6.04, 9.48, 0.43], [3.3, 6.16, 1.0], [4.74, 4.17, 5.33], [3.3, 9.9, 7.07], [2.07, 4.57, 9.88], [1.23, 2.38, 10.67], [5.74, 2.91, 9.45], [3.26, 5.18, 7.48]], "P": [[3.68, 7.41, 4.06], [6.06, 4.43, 9.21], [0.58, 1.5, 2.83], [2.04, 3.56, 0.13]], "Si": [[2.36, 5.67, 8.72], [4.82, 10.2, 7.54], [4.51, 9.83, 10.85], [2.23, 2.23, 5.26], [10.34, 5.44, 7.85], [8.55, 1.96, 6.07], [7.93, 1.15, 10.87], [5.99, 8.02, 5.74], [4.27, 5.47, 2.05], [7.11, 2.49, 2.33], [3.35, 4.94, 5.9], [2.02, 10.87, 7.41], [9.54, 2.51, 8.83], [8.71, 8.58, 4.15], [0.04, 8.62, 0.18], [9.21, 6.8, 1.84], [0.01, 4.32, 2.25], [9.97, 10.05, 6.33], [6.74, 9.58, 9.9], [8.94, 0.2, 2.52], [2.73, 7.32, 0.06], [7.13, 5.02, 0.89], [4.48, 3.25, 3.95], [9.68, 4.47, 5.0], [9.1, 8.15, 8.65]]}}, "density": {"method": "The volume that VASP's r²SCAN+rVV10 gave after the learned potential's quench.", "known_error": "It was 4% from the measured density (root mean square) in 45 oxide glasses and dense films.", "g_per_cm3": 2.52}, "thermal_conductivity": {"method": "Calculated by the harmonic theory of Allen and Feldman, in r²SCAN+rVV10 without spin, by our plane-wave PAW DFT code. That relaxed the cell's atoms again at its volume, to 0.003 eV/Å, and found its force constants by perturbation theory, at 500 eV and Γ. They were interpolated to 4×4×4 wavevectors, with the long-ranged forces of the Born charges. A mode's diffusivity sums its couplings to the others by the heat flux, and we gave that sum's delta function a Gaussian's standard deviation of 1.5 meV, which is four spacings of the lower half of the modes. The modes have Bose–Einstein statistics, and the structure is frozen at every temperature. Anharmonicity, the long free paths of sound waves, any electrons' heat and a film's interfaces are left out.", "known_error": "It usually reads low, and it failed its check on films. For about 55 bulk oxide glasses at room temperature, it gave a median 0.8 of the measured value, and 0.65 to 1.1 for eight in ten. About a quarter of those were measured as diffusivities, which we multiplied by our own heat capacities. For 19 oxide and nitride films the median was 0.8 too, but that range was 0.5 to 1.6, and it predicted the changes between one laboratory's films no better than assuming none. In–Zn and In–Ga–Zn oxides read 0.45 to 0.75, and no oxide of Hf or Zr could be checked. Other temperatures are nearly unchecked, and the cold values can be much lower still, as Si₃N₄'s was at 100 K.", "cautions": ["Some of these results are doubtful; see the notes after them."], "at_300_k_w_per_m_k": 0.952, "along_x_y_and_z_at_300_k_w_per_m_k": [0.897, 1.04, 0.922], "by_temperature_w_per_m_k": {"100 K": 0.48, "150 K": 0.663, "200 K": 0.79, "250 K": 0.882, "300 K": 0.952, "400 K": 1.05, "500 K": 1.11, "600 K": 1.15}, "notes_on_the_results": {"cautions": ["In this cell, some interpolated modes away from Γ are imaginary, and are left out.", "In this cell, halving or doubling the Gaussian changes the value at 100 K by 15%."]}}, "dielectric_response": {"method": "Perturbation theory in r²SCAN+rVV10 by our DFT code, on a shifted 2×2×2 mesh, with the ions' part from the harmonic modes at Γ. One soft mode can dominate that part in a cell.", "known_error": "These weren't themselves checked against measurements. In 356 oxide cells both constants were a median 2% above those of a method in VASP, whose static constant erred by about 25% against measured oxides. That one was 1.6 to 1.8 times too high for five of nine films with much La or Zr, and only 0.4 to 0.6 of the four highest measured constants, those of Nb₂O₅, SrTa₂O₆, LaLuO₃ and a bismuth borate.", "electronic_dielectric_constant": 2.34, "static_dielectric_constant": 5.15, "mean_born_charges_e": {"Mg": 2.0, "O": -1.62, "P": 3.38, "Si": 3.27}}, "run_times": ["r²SCAN+rVV10 relaxation, perturbation theory with a field and Allen–Feldman sums in our DFT code (99 atoms): 421 s on 16 vCPUs (AMD EPYC)."]}